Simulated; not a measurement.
{"formula": "WNiPt3", "space_group": "C2/c", "property": "plasma frequency and Fermi velocity", "method": {"name": "r²SCAN", "program": "The DFT code and BoltzTraP2 26.3.1", "known_error": "In our tests on 28 metals, its plasma frequencies missed the measured ones by 13% in the median and were mostly too high, most of all in the magnets Fe and FeSn, at 1.7 and 2.6 times the measured."}, "notes": ["BoltzTraP2 interpolated the bands from 3064 irreducible k-points. The sums over the Fermi surface are at 300 K, without spin–orbit coupling. The plasma frequency is Drude's, unscreened. All electrons are taken to have one mean free path λ, which isn't calculated. Correlations that make electrons heavier are left out."], "structure": {"cell": {"a": 4.704, "b": 13.81, "c": 4.689, "beta": 109.26}, "sites": [["W", "4e", 0, 0.1489, 0.25], ["Ni", "4e", 0, 0.3464, 0.25], ["Pt", "4e", 0, 0.5563, 0.25], ["Pt", "4e", 0, 0.7509, 0.25], ["Pt", "4e", 0, 0.9467, 0.25]], "relaxed_in": "r²SCAN", "starting_structure": "a calculated one from the Alexandria database"}, "values": {"plasma_frequency_eV": 3.3, "rms_fermi_velocity_1e5_m_per_s": 2.78, "resistivity_times_mean_free_path_1e-16_ohm_m2": 14.2, "lowest_plasma_frequency_eV": 2.68, "highest_plasma_frequency_eV": 3.94, "resistivity_times_mean_free_path_along_best_axis_1e-16_ohm_m2": 11.0, "resistivity_times_mean_free_path_along_worst_axis_1e-16_ohm_m2": 20.6}, "ground_state": {"method": "r²SCAN", "program": "dft", "energy_above_hull_meV_per_atom": 30, "magnetic_order": "none"}, "notes_on_the_results": {"notes": ["The plasma frequency is 3.94 eV at 9° from [101], 3.18 at 8° from [10−1] and 2.68 along b, with a root mean square of 3.30. On their own k-mesh, these sums have 0.78 states per eV and atom at the Fermi level.", "The resistivity times λ is 11.0 × 10⁻¹⁶ Ω m² at 19° from the normal to the ab plane, 13.9 at 19° from a and 20.6 along b, with a harmonic mean of 14.2."]}, "run_times": {"this_property": ["r²SCAN single point with band energies, 9 runs (10 atoms, 336 k-points): from 13 s (bands at 154 k-points) to 29 s (bands at 1,021 k-points) on 16 vCPUs (AMD EPYC), summing to 3.5 min.", "BoltzTraP2, band interpolation and Boltzmann transport, 4 runs (10 atoms, 8 bands): from 5 s (154 irreducible k-points) to 60 s (3,064 irreducible k-points) on 4 vCPUs (AMD EPYC), summing to 79 s.", "Together these used 61 vCPU-minutes."]}}